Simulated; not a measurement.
{"formula": "Na2Th(PO4)2", "space_group": "C2/c", "property": "elastic stiffness", "method": {"name": "r²SCAN, from the stresses under strains of about 1% with the atoms relaxed, at 0 K", "program": "dft", "known_error": "In our tests of r²SCAN on semiconductors and insulators without moments, the bulk modulus was typically 6% from the measured one (167 crystals), and the shear modulus 4%, mostly too high (57)."}, "notes": ["The constants are the independent ones, in Voigt's notation, with x along a and y in the plane of a and b.", "The values leave out spin–orbit coupling.", "The remaining notes are on the crystal's structure and ground state.", "The gap in r²SCAN is typically 20 to 30% too narrow, by our tests.", "With spin–orbit coupling a gap in r²SCAN is usually too narrow, so it needn't be nearer the real one than the gap without."], "caution": "The crystal's structure or ground state is in some doubt; see the notes after the results.", "values": {"bulk_modulus_GPa": null, "shear_modulus_GPa": null, "young_modulus_GPa": null, "poisson_ratio": null, "elastically_stable": false, "elastic_constants_GPa": {"C11": 112, "C12": 45.8, "C13": 26.9, "C22": 104, "C23": 27.8, "C33": 88.2, "C44": 3.5, "C55": 19.8, "C66": 17.2, "C15": -3.3, "C25": 9.2, "C35": 10.5, "C46": 25.6}, "density_g_per_cm3": 4.79}, "structure": {"cell": {"a": 7.038, "b": 21.792, "c": 9.084, "beta": 111.24}, "sites": [["Na", "8f", 0.1072, 0.1891, 0.458], ["Na", "8f", 0.1262, 0.4372, 0.4954], ["Th", "4e", 0, 0.7029, 0.25], ["Th", "4e", 0, 0.9271, 0.25], ["P", "8f", 0.1798, 0.3106, 0.1495], ["P", "8f", 0.186, 0.0658, 0.1247], ["O", "8f", 0.0238, 0.3109, 0.4915], ["O", "8f", 0.035, 0.0809, 0.482], ["O", "8f", 0.1425, 0.1945, 0.9137], ["O", "8f", 0.1986, 0.2527, 0.2523], ["O", "8f", 0.2015, 0.0106, 0.233], ["O", "8f", 0.2088, 0.3687, 0.2491], ["O", "8f", 0.2219, 0.3785, 0.768], ["O", "8f", 0.2044, 0.4474, -0.0089]], "relaxed_in": "r²SCAN", "starting_structure": "a measured one from the Crystallography Open Database"}, "ground_state": {"method": "r²SCAN", "program": "dft", "energy_above_hull_meV_per_atom": 0, "magnetic_order": "none"}, "notes_on_the_results": {"notes": ["The crystal is mechanically unstable, and has no moduli: a strain in the proportions ε₄ = 1, ε₆ = −0.8 lowers its energy.", "The remaining notes are on the crystal's structure and ground state.", "The ground state's band edges weren't searched for again with spin–orbit coupling, so its gap with that may be too wide."]}, "run_times": {"this_property": ["r²SCAN relaxation in a fixed cell for the elastic constants, 9 runs (52 atoms, 40 k-points): from 39 s (7 steps) to 3.9 min (8 steps) on 16 vCPUs, summing to 12 min."]}}